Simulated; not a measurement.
{"formula": "NbSb2", "space_group": "C2/m", "property": "Raman spectrum", "method": {"name": "harmonic modes at Γ, from force constants by perturbation theory in r²SCAN", "program": "The DFT code, with our own scripts for the modes and their symmetries", "known_error": "In our tests on 8 metals, half of 23 measured Raman lines were met within 2.1%, but three were 13 to 15% off."}, "notes": ["Only a few kinds of bond are examined in naming a mode's motion, so it may also stretch others.", "The lines' areas aren't calculated.", "The k-points can move a metal's low modes far: in our tests a denser mesh raised one by half in one metal, and made a large imaginary one real in another.", "The values leave out spin–orbit coupling."], "caution": "Some of these results are doubtful; see the notes after them.", "structure": {"cell": {"a": 10.283, "b": 3.677, "c": 8.401, "beta": 120.07}, "sites": [["Nb", "4i", 0.1519, 0, 0.1907], ["Sb", "4i", 0.1489, 0, 0.5355], ["Sb", "4i", 0.4047, 0, 0.1093]], "relaxed_in": "r²SCAN", "starting_structure": "a measured one from the Crystallography Open Database"}, "values": {"lines_allowed_by_symmetry": 9, "strongest_line_cm-1": null, "strongest_line_percent_of_area": null, "strongest_line_efficiency_1e-9_per_cm_per_sr": null, "total_efficiency_1e-9_per_cm_per_sr": null, "lines": [{"frequency_cm-1": 115, "symmetry": "Ag", "kinetic_energy_and_motion": "Sb 86%; stretches Sb–Sb"}, {"frequency_cm-1": 121, "symmetry": "Bg", "kinetic_energy_and_motion": "Sb 96%; stretches Sb–Sb and Nb–Sb"}, {"frequency_cm-1": 124, "symmetry": "Bg", "kinetic_energy_and_motion": "Sb 96%; stretches Sb–Sb and Nb–Sb"}, {"frequency_cm-1": 132, "symmetry": "Ag", "kinetic_energy_and_motion": "Sb 88%"}, {"frequency_cm-1": 153, "symmetry": "Ag", "kinetic_energy_and_motion": "Sb 95%; stretches Sb–Sb and Nb–Sb"}, {"frequency_cm-1": 196, "symmetry": "Ag", "kinetic_energy_and_motion": "Sb 81%, Nb 19%; stretches Sb–Sb"}, {"frequency_cm-1": 201, "symmetry": "Bg", "kinetic_energy_and_motion": "Nb 92%; stretches Nb–Sb"}, {"frequency_cm-1": 213, "symmetry": "Ag", "kinetic_energy_and_motion": "Nb 80%, Sb 20%; stretches Nb–Sb"}, {"frequency_cm-1": 245, "symmetry": "Ag", "kinetic_energy_and_motion": "Nb 69%, Sb 31%; stretches Nb–Sb"}], "optical_modes_by_where_symmetry_allows_them": {"Raman": "6Ag + 3Bg", "infrared": "2Au + 4Bu"}}, "ground_state": {"method": "r²SCAN", "program": "dft", "energy_above_hull_meV_per_atom": 0, "magnetic_order": "none"}, "notes_on_the_results": {"notes": ["In r²SCAN the crystal has no gap, so any laser would be in resonance.", "A separate calculation of its harmonic spectrum, by frozen waves, found no imaginary mode at its own wavevectors.", "The remaining notes are on the crystal's structure and ground state.", "Learned potentials relaxed some other structures of this formula and put them higher, and DFT didn't calculate them, so one may still be lower."]}, "run_times": {"this_property": ["r²SCAN DFPT Γ-point phonons with their ground state (6 atoms, 756 k-points): 13 min on 16 vCPUs (AMD EPYC)."]}}